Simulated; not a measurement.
{"formula": "Sr4Ti3O10", "space_group": "I4/mmm", "property": "Seebeck coefficient against doping and temperature", "of": {"carriers": "electrons"}, "method": {"name": "Boltzmann equation at a constant relaxation time, on HSE06's bands with spin–orbit coupling, as our own script fitted them to its levels and r²SCAN's", "program": "The DFT code and BoltzTraP2 26.3.1", "known_error": "In our only tests with gaps over 1 eV in r²SCAN, on three oxides and TiCoSb, whose gaps reach 2.2 eV, it fell short of all 14 measured coefficients, typically by a third. Our checks add no k-points between the lines that a note describes, so a value can occasionally be off by several times what they show, above all where many bands cross near an edge, as in a supercell."}, "notes": ["Each mass is that of one parabolic band with as many electrons and the same conductivity or Seebeck coefficient.", "While one sign of carrier conducts, the coefficient depends on how the relaxation time changes with energy, and not on its length. The second set of values has scattering in proportion to the density of states, which in doped crystals missed measurements by more, nearly always falling short, and sometimes had the wrong sign.", "The highest power factor is sought among the dopings of 10¹⁷ to 10²¹ per cm³ that give the coefficient the carriers' own sign, and leave the Fermi level within 0.5 eV of the gap.", "Doping only moves the Fermi level in the static crystal's bands, which is crude at 10²¹ per cm³. Phonon drag and polarons are left out, and whether the crystal can be so doped or so heated isn't calculated.", "The remaining notes are on the crystal's structure and ground state.", "The gap in r²SCAN is typically 20 to 30% too narrow, by our tests."], "caution": "Some of these results are doubtful; see the notes after them.", "values": {"net_doping_per_cm3": [1e+18, 1e+19, 1e+20, 1e+21], "seebeck_coefficient_microvolt_per_K": {"300 K": [-523, -325, -135, -26], "600 K": [-594, -396, -201, -58], "900 K": [-641, -443, -248, -94]}, "seebeck_coefficient_with_scattering_by_density_of_states_microvolt_per_K": {"300 K": [-500, -304, -124, -10], "600 K": [-570, -372, -177, -12], "900 K": [-605, -407, -209, -28]}, "seebeck_coefficient_by_axis_microvolt_per_K": {"a": {"300 K": [-523, -325, -135, -26], "600 K": [-594, -396, -201, -57], "900 K": [-641, -442, -247, -92]}, "c": {"300 K": [null, null, null, null], "600 K": [null, null, null, null], "900 K": [null, null, null, -261]}}, "conductivity_over_relaxation_time_1e18_per_ohm_m_s": {"300 K": [0.044, 0.44, 4.3, 37], "600 K": [0.043, 0.42, 4.2, 35], "900 K": [0.04, 0.4, 4.0, 33]}, "conductivity_over_relaxation_time_by_axis_1e18_per_ohm_m_s": {"a": {"300 K": [0.066, 0.66, 6.5, 55], "600 K": [0.064, 0.64, 6.3, 53], "900 K": [0.06, 0.6, 6.0, 49]}, "c": {"300 K": [null, null, null, null], "600 K": [null, null, null, null], "900 K": [null, null, null, 1.1]}}, "fermi_level_above_the_conduction_band_bottom_eV": {"300 K": [-0.1, -0.03, 0.05, 0.32], "600 K": [-0.24, -0.12, 0.02, 0.3], "900 K": [-0.4, -0.22, -0.03, 0.28]}, "conductivity_mass_in_electron_masses": {"300 K": [0.64, 0.64, 0.65, 0.76], "600 K": [0.66, 0.66, 0.67, 0.8], "900 K": [0.7, 0.7, 0.71, 0.85]}, "seebeck_mass_in_electron_masses": {"300 K": [1.3, 1.2, 1.1, 0.87], "600 K": [1.1, 1.1, 1.0, 0.99], "900 K": [1.0, 1.0, 1.0, 1.1]}, "highest_power_factor_over_relaxation_time_1e10_W_per_m_K2_s": {"300 K": 8.1, "600 K": 18, "900 K": 31}, "doping_at_that_power_factor_per_cm3": {"300 K": 7e+19, "600 K": 2e+20, "900 K": 4e+20}, "seebeck_coefficient_at_that_power_factor_microvolt_per_K": {"300 K": -162, "600 K": -159, "900 K": -143}, "gap_of_these_bands_eV": 3.36}, "structure": {"cell": {"a": 3.905, "c": 28.146}, "sites": [["Sr", "4e", 0, 0, 0.2976], ["Sr", "4e", 0, 0, 0.4315], ["Ti", "2a", 0, 0, 0], ["Ti", "4e", 0, 0, 0.1401], ["O", "4c", 0, 0.5, 0], ["O", "4e", 0, 0, 0.0694], ["O", "4e", 0, 0, 0.2093], ["O", "8g", 0, 0.5, 0.1389]], "relaxed_in": "r²SCAN", "starting_structure": "a calculated one from the Materials Project"}, "ground_state": {"method": "r²SCAN", "program": "dft", "energy_above_hull_meV_per_atom": 0, "magnetic_order": "none"}, "notes_on_the_results": {"notes": ["The bands are r²SCAN's, corrected by a fit to HSE06's own levels at 36 k-points. Near the edges the fit misses a point that is left out of it by about 2 meV, on average.", "The bands have a gap of 3.36 eV, against a gap of 2.26 eV in r²SCAN with spin–orbit coupling.", "The sums count the calculated bands' states within 1.2 eV of the band edges, with BoltzTraP2's limit on the Fermi function's argument (fd._FD_XMAX) set to 60. For the second set, our script finds the mean squared velocity at each energy in bins of 0.005 meV, on up to eight randomly shifted k-meshes.", "BoltzTraP2 interpolated the bands from 392 k-points that symmetry leaves distinct, and misses further points near the edges by about 1 meV. The crystal's lattice planes lie up to 14.1 Å apart, so each k-point near a band edge was put on a line of 16 across the zone, at right angles to those planes. As a check, the sums were repeated with lines of half as many, and with a Fourier series that is smoother from one line to the next, each time with other random shifts. That changes the given tables of Seebeck coefficients and conductivities by 2% or less, with a coefficient's size taken as at least 86 μV/K and at most 500. The values along an axis are null wherever it conducts under 2% as well as the best, since the fit's errors of a few meV can exceed the bands' own dispersion along it.", "The values without an axis are for grains of all orientations side by side. It can conduct under 5% as well along c as it does at best, so the coefficient there is of little use."]}, "run_times": {"this_property": ["r²SCAN+SOC single point with band energies, 7 runs (17 atoms, 49 k-points): from 35 s (bands at 6 k-points) to 3.0 min (bands at 89 k-points) on 16 vCPUs, summing to 12 min.", "Gaussian-process model of a hybrid's correction to the bands, 3 runs: 1 to 2 s each on 4 vCPUs (Intel Xeon), summing to 4 s.", "HSE06+SOC single point with band energies, 2 runs (17 atoms, 25 k-points, light settings): 15 min (bands at 12 k-points) and 20 min (bands at 18 k-points) on 16 vCPUs.", "BoltzTraP2, band interpolation and Boltzmann transport, 3 runs (17 atoms, 16 bands): from 24 s (216 irreducible k-points) to 35 s (392 irreducible k-points) on 4 vCPUs (AMD EPYC), summing to 91 s.", "Together these used 12 vCPU-hours."]}}